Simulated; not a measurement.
{"formula": "C", "crystal": "diamond", "space_group": "Fd-3m", "property": "how much a point defect lowers the lattice thermal conductivity", "of": {"defect": "H on C's site", "site": "8a (0.125, 0.125, 0.125)", "charge": 1, "unpaired_electrons": 0, "guest's_distance_from_that_site_in_r²SCAN_Å": 0.63, "masses_amu": {"H": 1.0, "C": 12.0}, "1e20_per_cm3_as_percent_of_the_atoms": 0.056}, "series": ["Defects on C's site in diamond, at a charge of +1, as scatterers of heat", "H on C's site in diamond, at each charge, as a scatterer of heat", "H on C's site in different crystals, at a charge of +1, as a scatterer of heat"], "method": {"programs": "VASP 6.6.1 for the forces, phono3py 4.13 for three-phonon scattering and the Boltzmann equation, FourPhonon 1.3 for four-phonon scattering, and our own scripts for the sum over the three lowest branches, isotope scattering (by Tamura's formula), relaxations, force constants and T-matrix", "steps": ["The defect's spin and starting structure were taken from a separate search of ours in VASP, among several structures. By that search's energies in r²SCAN, set against HSE06's band edges, this is its stable charge for Fermi levels from 0 to 0.69 eV above the valence-band top, in a gap of 5.3 eV.", "It was relaxed in r²SCAN in supercells of 64 and 216 sites, and from r²SCAN's structure in HSE06 and in PBEsol in 64, each at that method's own lattice constants, in a uniform background charge. Since one k-point can distort a defect in the small supercell, r²SCAN relaxed it there with 4 symmetric ones, and the force that one alone then leaves was taken out of the other two methods' relaxations. Its distances and stretching constants are given for the large supercell in r²SCAN, and for the small one in the other two.", "In each of those, force constants were calculated for the guest and its first neighbours, and for any far-moved or spin-bearing atoms and their neighbours, by moves of ±0.02 Å, with symmetry used for equivalent atoms. In r²SCAN's small supercell that was done for the nearest 17 atoms, out to about the second neighbours, and every method takes the outer ones' part from there. HSE06 and PBEsol take the change from the small supercell to the large one from r²SCAN. Further out, to about 7 Å, the change in the force constants comes from the defect's strain and the pure crystal's third-order constants.", "Each phonon's rate of scattering is the T-matrix's, which holds to all orders for one defect in an endless crystal (after Mingo and others, 2010). It's averaged over the defect's orientations, multiplied by the concentration, and added to the phonon's other rates. A rate that is given for a frequency is a weighted mean over the phonons within about 12% of it, each scaled to it as the fourth power (or within about 20% and as the square, for the pure crystal's). So near a sharp resonance it can be far from the rate at that very frequency. Mass and bonds interfere, so their separate parts don't add up to the whole. A resonance here is a frequency at which one scattering channel's phase shift rises through an odd multiple of π/2, where that channel scatters as strongly as it can. It may be sharp or very broad, and is counted only if the shift goes on by at least 0.1π before it falls back. The shifts are found with the crystal's spectrum smoothed over about 0.2% of its highest frequency, so a resonance that needs a sharper feature of that spectrum, such as a flat band's edge, isn't counted. In 200 tests on coarser grids of frequencies and wavevectors, 96% gave the same result within 3%. In the others the lowest resonance moved by up to 60%, or was found on only one grid.", "The pure crystal was relaxed in each method, at 0 K and with no thermal expansion. HSE06's was relaxed in r²SCAN with the hybrid's change in the forces and stress added, as found in a supercell of 64 atoms.", "Its harmonic force constants come from moving each atom by ±0.02 Å, in r²SCAN in a supercell of 216 atoms. HSE06's and PBEsol's are those, plus the method's own difference from r²SCAN in 64 atoms. Each supercell has one k-point, away from Γ, and a cutoff of 420 eV.", "Its third- and fourth-order constants were fitted to the forces in small, randomly shaken supercells, in r²SCAN and in PBEsol. HSE06 has no fit of its own. It takes r²SCAN's, with the third order multiplied by 1.06, the ratio of the two methods' cubic forces in one shaken supercell.", "The conductivity is the lattice's alone, with three-phonon, four-phonon and natural isotope scattering, and is a mean over directions unless one is named. Relaxation times were summed over a mesh of 29,791 wavevectors, except in the three lowest branches, which our own script summed over 6,000 distinct ones that crowd towards Γ. There the three- and four-phonon rates are interpolated, with the three-phonon ones near Γ calculated on meshes two and four times as fine. For longer waves than were calculated, both are taken to fall as the square of the frequency. What the full solution of the Boltzmann equation adds to the relaxation times' result was taken from a mesh of 9,261 wavevectors, and the tunnelling between branches was added."], "known_error": "This method missed our pass mark against measurements at 300 K. For 11 impurities that give few free carriers, r²SCAN's added thermal resistivity is typically off by a factor of 1.6, either way, where the mark was 1.5. The worst three are off by 2.5 to 3, and the conductivity itself typically by 22%. Of 21 pairs of their samples that differ clearly, 15 are in the right order. A twelfth impurity gave no result. It's much worse for dopants that give free carriers. For five in Si, 3C-SiC and GaN, the measured added resistivity is typically four times r²SCAN's, and can be far more, probably because the carriers' own scattering is left out. So these values aren't those of a crystal with that many free carriers. The change in the force constants is cut off beyond the nearest atoms, in every method alike. Against r²SCAN's own forces for a frozen sound wave, on ten dopants, that put the bonds' part of the scattering off by about 10% in the middle of the acoustic band, and by a typical factor of 1.5 (2.7 at worst) at the lowest frequencies tested, either way. Against published calculations of 12 defects, r²SCAN's added resistivity is within 40% for nine. For three shallow dopants it's about two to four times smaller than theirs, which we haven't explained."}, "results": {"r²SCAN": {"mean_conductivity_at_300_K_without_free_carriers_W_per_m_K": {"pure": 2250, "1e17 per cm³": 2240, "1e18 per cm³": 2120, "1e19 per cm³": 1490, "1e20 per cm³": 618, "1e21 per cm³": 222}, "defects_per_cm3_that_lower_it_by": {"a tenth": 1.8e+18, "half": 2.4e+19}, "with_1e20_defects_per_cm3": {"fall_at_300_K_percent": 73, "added_thermal_resistivity_at_300_K_m_K_per_kW": 1.2, "conductivity_at_300_K_with_part_of_the_scattering_W_per_m_K": {"the change of mass alone": 1570, "the change of the bonds alone": 562}, "other_conductivities_W_per_m_K": {"at 200 K": {"pure": 4770, "with_defects": 1230}, "at 400 K": {"pure": 1540, "with_defects": 482}, "at 600 K": {"pure": 964, "with_defects": 395}, "with boundaries that limit free paths to 20 nm, at 300 K": {"pure": 77.9, "with_defects": 60.2}, "with boundaries that limit free paths to 100 nm, at 300 K": {"pure": 314, "with_defects": 154}, "with boundaries that limit free paths to 1000 nm, at 300 K": {"pure": 1220, "with_defects": 318}}, "below_which_half_of_the_heat_is_carried_by_relaxation_times_at_300_K": {"frequency_THz": {"pure": 14}, "free_path_nm": {"pure": 500}}, "mean_scattering_rates_of_phonons_at_300_K_per_ns": {"4 THz": {"by_the_defects": 0.57, "by_their_mass_alone": 0.034, "by_their_bonds_alone": 0.57, "in_the_pure_crystal": 4.3}, "6 THz": {"by_the_defects": 3.2, "by_their_mass_alone": 0.17, "by_their_bonds_alone": 3.9, "in_the_pure_crystal": 8.7}, "8 THz": {"by_the_defects": 12, "by_their_mass_alone": 0.51, "by_their_bonds_alone": 33, "in_the_pure_crystal": 13}, "12 THz": {"by_the_defects": 98, "by_their_mass_alone": 2.4, "by_their_bonds_alone": 100, "in_the_pure_crystal": 19}, "16 THz": {"by_the_defects": 190, "by_their_mass_alone": 8.1, "by_their_bonds_alone": 180, "in_the_pure_crystal": 21}, "24 THz": {"by_the_defects": 130, "by_their_mass_alone": 37, "by_their_bonds_alone": 120, "in_the_pure_crystal": 40}}}, "lowest_resonance": "none up to 28 THz, below which over 90% of the pure crystal's heat is carried", "the_guest's_neighbours": [{"to": "1 C", "distance_Å": 1.05, "stretching_constant_eV_per_Å2": 35.3}, {"to": "3 C", "distance_Å": 2.0, "stretching_constant_eV_per_Å2": 1.2}], "C's_neighbours_in_the_pure_crystal": [{"to": "4 C", "distance_Å": 1.54, "stretching_constant_eV_per_Å2": 13.8}], "principal_stiffnesses_against_moving_that_atom_alone_eV_per_Å2": {"H": [6.5, 6.5, 40.1], "C in the pure crystal": [46.2, 46.2, 46.2]}}, "HSE06": {"mean_conductivity_at_300_K_without_free_carriers_W_per_m_K": {"pure": 2510, "1e17 per cm³": 2500, "1e18 per cm³": 2350, "1e19 per cm³": 1640, "1e20 per cm³": 676, "1e21 per cm³": 240}, "defects_per_cm3_that_lower_it_by": {"a tenth": 1.7e+18, "half": 2.2e+19}, "with_1e20_defects_per_cm3": {"fall_at_300_K_percent": 73, "added_thermal_resistivity_at_300_K_m_K_per_kW": 1.1, "conductivity_at_300_K_with_part_of_the_scattering_W_per_m_K": {"the change of mass alone": 1750, "the change of the bonds alone": 623}, "other_conductivities_W_per_m_K": {"at 200 K": {"pure": 5440, "with_defects": 1340}, "at 400 K": {"pure": 1700, "with_defects": 524}, "at 600 K": {"pure": 1060, "with_defects": 431}, "with boundaries that limit free paths to 20 nm, at 300 K": {"pure": 79.3, "with_defects": 61.4}, "with boundaries that limit free paths to 100 nm, at 300 K": {"pure": 323, "with_defects": 158}, "with boundaries that limit free paths to 1000 nm, at 300 K": {"pure": 1300, "with_defects": 326}}, "below_which_half_of_the_heat_is_carried_by_relaxation_times_at_300_K": {"frequency_THz": {"pure": 14}, "free_path_nm": {"pure": 580}}, "mean_scattering_rates_of_phonons_at_300_K_per_ns": {"4 THz": {"by_the_defects": 0.58, "by_their_mass_alone": 0.032, "by_their_bonds_alone": 0.59, "in_the_pure_crystal": 3.3}, "6 THz": {"by_the_defects": 3.3, "by_their_mass_alone": 0.16, "by_their_bonds_alone": 4.0, "in_the_pure_crystal": 6.9}, "8 THz": {"by_the_defects": 13, "by_their_mass_alone": 0.49, "by_their_bonds_alone": 31, "in_the_pure_crystal": 11}, "12 THz": {"by_the_defects": 120, "by_their_mass_alone": 2.3, "by_their_bonds_alone": 120, "in_the_pure_crystal": 17}, "16 THz": {"by_the_defects": 190, "by_their_mass_alone": 7.8, "by_their_bonds_alone": 190, "in_the_pure_crystal": 19}, "24 THz": {"by_the_defects": 130, "by_their_mass_alone": 37, "by_their_bonds_alone": 120, "in_the_pure_crystal": 38}}}, "lowest_resonance": "none up to 29 THz, below which over 90% of the pure crystal's heat is carried", "the_guest's_neighbours": [{"to": "1 C", "distance_Å": 1.05, "stretching_constant_eV_per_Å2": 35.6}, {"to": "3 C", "distance_Å": 1.99, "stretching_constant_eV_per_Å2": 1.4}], "C's_neighbours_in_the_pure_crystal": [{"to": "4 C", "distance_Å": 1.53, "stretching_constant_eV_per_Å2": 15.6}], "principal_stiffnesses_against_moving_that_atom_alone_eV_per_Å2": {"H": [6.6, 6.6, 41.2], "C in the pure crystal": [48.9, 48.9, 48.9]}}, "PBEsol": {"mean_conductivity_at_300_K_without_free_carriers_W_per_m_K": {"pure": 2220, "1e17 per cm³": 2210, "1e18 per cm³": 2100, "1e19 per cm³": 1510, "1e20 per cm³": 627, "1e21 per cm³": 221}, "defects_per_cm3_that_lower_it_by": {"a tenth": 1.9e+18, "half": 2.5e+19}, "with_1e20_defects_per_cm3": {"fall_at_300_K_percent": 72, "added_thermal_resistivity_at_300_K_m_K_per_kW": 1.1, "conductivity_at_300_K_with_part_of_the_scattering_W_per_m_K": {"the change of mass alone": 1570, "the change of the bonds alone": 570}, "other_conductivities_W_per_m_K": {"at 200 K": {"pure": 4770, "with_defects": 1240}, "at 400 K": {"pure": 1510, "with_defects": 489}, "at 600 K": {"pure": 934, "with_defects": 398}, "with boundaries that limit free paths to 20 nm, at 300 K": {"pure": 79.5, "with_defects": 61.7}, "with boundaries that limit free paths to 100 nm, at 300 K": {"pure": 319, "with_defects": 158}, "with boundaries that limit free paths to 1000 nm, at 300 K": {"pure": 1210, "with_defects": 325}}, "below_which_half_of_the_heat_is_carried_by_relaxation_times_at_300_K": {"frequency_THz": {"pure": 14}, "free_path_nm": {"pure": 490}}, "mean_scattering_rates_of_phonons_at_300_K_per_ns": {"4 THz": {"by_the_defects": 0.61, "by_their_mass_alone": 0.036, "by_their_bonds_alone": 0.62, "in_the_pure_crystal": 4.1}, "6 THz": {"by_the_defects": 3.4, "by_their_mass_alone": 0.18, "by_their_bonds_alone": 4.3, "in_the_pure_crystal": 8.2}, "8 THz": {"by_the_defects": 12, "by_their_mass_alone": 0.54, "by_their_bonds_alone": 55, "in_the_pure_crystal": 13}, "12 THz": {"by_the_defects": 100, "by_their_mass_alone": 2.6, "by_their_bonds_alone": 100, "in_the_pure_crystal": 19}, "16 THz": {"by_the_defects": 180, "by_their_mass_alone": 9.2, "by_their_bonds_alone": 170, "in_the_pure_crystal": 22}, "24 THz": {"by_the_defects": 120, "by_their_mass_alone": 39, "by_their_bonds_alone": 110, "in_the_pure_crystal": 42}}}, "lowest_resonance": "none up to 28 THz, below which over 90% of the pure crystal's heat is carried", "the_guest's_neighbours": [{"to": "1 C", "distance_Å": 1.07, "stretching_constant_eV_per_Å2": 31.6}, {"to": "3 C", "distance_Å": 1.98, "stretching_constant_eV_per_Å2": 1.1}], "C's_neighbours_in_the_pure_crystal": [{"to": "4 C", "distance_Å": 1.54, "stretching_constant_eV_per_Å2": 14.2}], "principal_stiffnesses_against_moving_that_atom_alone_eV_per_Å2": {"H": [5.9, 5.9, 36.7], "C in the pure crystal": [45.1, 45.1, 45.1]}}}, "agreement": "At 300 K, 1e20 of these defects per cm³ lower the mean conductivity by 73% in r²SCAN, 73% in HSE06 and 72% in PBEsol. So the methods agree closely on the added resistivity, whose largest value is 1.08 times the smallest. Beside that of the C that it replaces, the guest's mean stiffness is 62% lower in r²SCAN, 63% lower in HSE06 and 64% lower in PBEsol. In every method the change of the bonds alone scatters more than that of mass. None of them has a resonance in the range that was searched.", "structure": {"host": {"cell_in_Å": {"r²SCAN": {"a": 3.561}, "HSE06": {"a": 3.543}, "PBEsol": {"a": 3.555}}, "sites_in_r²SCAN": [["C", "8a", 0.125, 0.125, 0.125]], "origin_choice": 2, "starting_structure": "a measured one from the Crystallography Open Database"}, "the_guest's_place_in_r²SCAN_as_fractions_of_the_cell": [0.228, 0.227, 0.022], "nearby_atoms_in_r²SCAN_in_Å_from_the_guest_with_x_along_a_and_y_in_the_plane_of_a_and_b": [["H", 0.0, 0.0, 0.0], ["C", 0.61, 0.61, -0.61], ["C", 0.58, -1.36, 1.36], ["C", -1.36, 0.58, 1.36], ["C", -1.36, -1.36, -0.58], ["C", 1.44, 1.44, 0.34], ["C", 1.44, -0.34, -1.44], ["C", -0.34, 1.44, -1.44], ["C", -0.36, 1.39, 2.13], ["C", -0.36, -2.13, -1.39], ["C", -2.13, -0.36, -1.39], ["C", -2.13, 1.39, 0.36], ["C", 1.39, -2.13, 0.36], ["C", 1.39, -0.36, 2.13], ["C", 2.3, -1.24, -0.53], ["C", 2.3, 0.53, 1.24], ["C", 0.53, 2.3, 1.24], ["C", 0.53, -1.24, -2.3], ["C", -1.24, 2.3, -0.53], ["C", -1.24, 0.53, -2.3]]}, "notes": {"on all the methods": ["These values are for this defect alone, spread at random, with no clusters or precipitates. The higher concentrations may be far more than the crystal can dissolve.", "A charged defect comes with free carriers or with other defects that balance its charge, and their own scattering is left out, as is any heat that carriers conduct. For a shallow dopant, the free carriers can scatter more than the dopant does.", "In r²SCAN the guest has moved 0.6 Å off the site of the C that it replaces, so it isn't a plain substitution.", "Spin–orbit coupling is left out.", "In r²SCAN, the added resistivity at 1e20 per cm³ changes by 0.93% without the finest mesh of wavevectors, by relaxation times, and by 1.3% if the second neighbours' own force constants come from the strain alone.", "In the small supercell, one k-point leaves a force of up to 0.47 eV/Å in r²SCAN on the structure that was relaxed with several. So the defect feels its periodic images strongly there, and the other methods' differences from r²SCAN are less sure.", "The pure crystal's own force constants and scattering rates were calculated once beforehand, in 65 core-hours, which the runs below leave out.", "VASP prints its BRMIX warning once in a charged cell's first, rough run, since that starts from neutral atoms' density. That one is harmless."], "on r²SCAN": ["Left free, it lost some of the symmetry of r²SCAN's structure in the small supercell, but gained only 2 meV by that. The single k-point lacks that symmetry too and is the likely cause, so it was relaxed again with the symmetry held, and that is the structure used."]}, "run_times": ["r²SCAN relaxation in VASP (64 atoms): 122 s on 32 vCPUs (AMD EPYC).", "r²SCAN relaxation in VASP, 3 runs (64 to 216 atoms): 28 to 517 s each on 16 vCPUs (AMD EPYC, Intel Xeon).", "r²SCAN force constants in VASP, 4 runs (64 to 216 atoms): 676 to 1,993 s each on 16 vCPUs (AMD EPYC).", "the change in the force constants, and the supercell's stability, 5 runs: 1 to 3 s each on 4 vCPUs (AMD EPYC, Intel Xeon).", "the T-matrix, and the Boltzmann equation in phono3py, 3 runs: 291 to 306 s each on 16 vCPUs (Intel Xeon).", "the scattering's phase shifts, for any resonances, 3 runs: 77 to 107 s each on 16 vCPUs (AMD EPYC, Intel Xeon).", "HSE06 relaxation in VASP (64 atoms): 179 s on 16 vCPUs (AMD EPYC).", "HSE06 force constants in VASP (64 atoms): 704 s on 16 vCPUs (AMD EPYC).", "PBEsol relaxation in VASP (64 atoms): 33 s on 16 vCPUs (AMD EPYC).", "PBEsol force constants in VASP (64 atoms): 140 s on 16 vCPUs (Intel Xeon)."]}